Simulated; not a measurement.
{"formula": "Ba6Sn2N", "space_group": "P2_1/c", "property": "effective masses", "method": {"name": "r²SCAN without spin–orbit coupling or phonons, as the bare bands' conductivity masses, averaged over each edge's carriers at 300 K", "program": "The DFT code and BoltzTraP2 26.3.1", "known_error": "We have no test on magnets, whose masses depend strongly on the functional."}, "notes": ["A carrier's mass is the harmonic mean over directions.", "The distance to the next band is the least at one k-point, among the states within 0.1 eV of the edge.", "Spin–orbit coupling on its heavy atoms can change the masses markedly.", "The moments are held in their order, which a real crystal may have lost at 300 K. Another order, even of nearly the same energy, can halve or double a heavy mass.", "The remaining notes are on the crystal's structure and ground state.", "r²SCAN can choose the wrong magnetic order, or give one to a crystal that really has none."], "caution": "The crystal's structure or ground state is in some doubt; see the notes after the results.", "values": {"electron_mass_mₑ": 0.32, "electron_masses_by_direction_mₑ": {"at 6° from the normal to the ab plane": 0.18, "along b": 0.47, "at 6° from a": 0.63}, "electron_density_of_states_mass_mₑ": 0.34, "effective_density_of_conduction_states_at_300_K_per_cm3": 4.9e+18, "distance_to_the_next_conduction_band_of_its_spin_eV": 0.01, "hole_mass_mₑ": 0.32, "hole_masses_by_direction_mₑ": {"at 2° from a": 0.22, "along b": 0.34, "at 2° from the normal to the ab plane": 0.52}, "hole_density_of_states_mass_mₑ": 0.35, "effective_density_of_valence_states_at_300_K_per_cm3": 5.3e+18, "distance_to_the_next_valence_band_of_its_spin_eV": 0.01}, "structure": {"cell": {"a": 7.964, "b": 7.929, "c": 13.79, "beta": 125.28}, "sites": [["Ba", "4e", 0.1751, 0.0053, 0.2371], ["Ba", "4e", 0.2401, 0.7339, 0.031], ["Ba", "4e", 0.2973, 0.211, 0.0332], ["Sn", "4e", 0.2554, 0.023, 0.7496], ["N", "2a", 0, 0, 0]], "relaxed_in": "r²SCAN", "starting_structure": "a calculated one from the Alexandria database"}, "ground_state": {"method": "r²SCAN", "program": "dft", "energy_above_hull_meV_per_atom": 0, "magnetic_order": "antiferromagnetic"}, "notes_on_the_results": {"notes": ["The magnetic cell is twice as large as the crystal's primitive cell. That folds the bands, so the next band can be the same one, brought from another wavevector.", "The remaining notes are on the crystal's structure and ground state.", "Each spin is spread over several atoms or lies between them. The spin density's absolute value adds up to 0.97 μB per formula unit, and the moments within atomic spheres, without their signs, to 0.15. The state that counts as parallel spins has a net moment of 1.00 μB per formula unit.", "The ground state's band edges weren't searched for again with spin–orbit coupling, so its gap with that may be too wide."]}, "run_times": {"this_property": ["r²SCAN single point with band energies, 6 runs (36 atoms, 30 k-points, spin-polarised): from 4.3 min (bands at 18 k-points) to 26 min (bands at 259 k-points) on 16 vCPUs (Intel Xeon), summing to 88 min.", "BoltzTraP2, band interpolation and Boltzmann transport (36 atoms, 30 bands, 616 irreducible k-points): 14 s on 16 vCPUs (Intel Xeon).", "Together these used 24 vCPU-hours."]}}